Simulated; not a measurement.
{"formula": "C16H20CaO12P2", "space_group": "P-1", "property": "lattice thermal conductivity", "of": {"temperature_K": 300}, "method": {"name": "the phonons' Boltzmann equation with three-phonon, four-phonon and isotope scattering, and wave-like tunnelling between branches, on forces from r²SCAN+rVV10", "program": "The DFT code, phono3py 4.13 and FourPhonon 1.3, with our own scripts for the force constants", "known_error": "In our tests near 300 K, some in PBEsol, crystals that were too anharmonic for this method or had imaginary modes came out at 0.3 to 4 times the measured value."}, "notes": ["An element's sites are numbered in the order in which the structure lists them.", "Wavevectors q are in the reciprocal axes of the conventional cell.", "The remaining notes are on the crystal's structure and ground state.", "The gap in r²SCAN+rVV10 is typically 20 to 30% too narrow, by our tests."], "caution": "Some of these results are doubtful; see the notes after them.", "structure": {"cell": {"a": 5.152, "b": 5.74, "c": 16.487, "alpha": 92.56, "beta": 92.31, "gamma": 93.52}, "sites": [["Ca", "1a", 0, 0, 0], ["H", "2i", -0.0399, 0.4024, 0.8047], ["H", "2i", -0.0272, 0.8202, 0.7617], ["H", "2i", 0.0684, 0.3294, 0.5222], ["H", "2i", 0.1002, 0.0762, 0.6509], ["H", "2i", 0.2331, 0.2357, 0.7906], ["H", "2i", 0.3395, 0.8112, 0.1148], ["H", "2i", 0.3009, 0.4465, 0.0546], ["H", "2i", 0.4698, 0.0609, 0.1069], ["H", "2i", 0.4477, 0.6481, 0.3074], ["H", "2i", 0.4585, 0.975, 0.5635], ["C", "2i", 0.13, 0.7755, 0.723], ["C", "2i", 0.1719, 0.4132, 0.8012], ["C", "2i", 0.2026, 0.9199, 0.6613], ["C", "2i", 0.2662, 0.4153, 0.4307], ["C", "2i", 0.2554, 0.5699, 0.7353], ["C", "2i", 0.4022, 0.8622, 0.6114], ["C", "2i", 0.4544, 0.5121, 0.6853], ["C", "2i", 0.4726, 0.3432, 0.3769], ["P", "2i", 0.2981, 0.5153, 0.9004], ["O", "2i", 0.1552, 0.5976, 0.4218], ["O", "2i", 0.2031, 0.3469, 0.963], ["O", "2i", 0.2147, 0.2719, 0.4886], ["O", "2i", 0.2471, 0.7678, 0.9189], ["O", "2i", 0.3009, 0.9746, 0.1112], ["O", "2i", 0.3946, 0.5039, 0.1071]], "relaxed_in": "r²SCAN+rVV10", "starting_structure": "a measured one from the Crystallography Open Database"}, "values": {"conductivity_W_per_m_K": null}, "ground_state": {"method": "r²SCAN+rVV10", "program": "dft", "energy_above_hull_meV_per_atom": 120, "magnetic_order": "none"}, "notes_on_the_results": {"notes": ["The conductivity isn't settled, since the calculation gives its phonons a mean width of 9.7% of their frequencies, which is too wide for the method, whose limit is 8%. That width may be the method's error, since the crystal has stiff bonds, with phonons up to 3558 cm⁻¹, and where such bonds swing, as in a molecular ion, this method can overstate four-phonon scattering. Without four-phonon scattering, whose calculated rates are unsure once they are so high, the mean width would be 2.1%. The fitted force constants give no imaginary phonon.", "Much of the heat would pass by tunnelling between modes, which this method overestimates in a crystal of weakly bound layers, chains or molecules. The solution itself came to 1.65 W/(m K), as a mean over directions. That and the figures below may be far off, and count as no values. In our tests, crystals that were too anharmonic mostly came out at 0.4 to 0.9 times their measured conductivities, but CuI at 4 times. The force constants were fitted to the forces in 142 randomly displaced supercells, with Born charges found by perturbation theory with r²SCAN.", "By direction, the solution came to 1.74 W/(m K) along a, 1.84 along b and 1.51 along c, and its principal values are 0.76, 1.86 and 2.35. The lowest lies 47° from the normal to a and b. The lowest isn't settled, since much of it is tunnelling between modes, which this method overestimates across weakly bound layers or chains. The middle principal value, 1.86, may be too high, since 69% of it is tunnelling between modes, which this method overestimates across weakly bound chains or molecules.", "The heat capacity is 1.78 MJ/(m³ K). In displacements as large as classical thermal motion's, the cubic forces are 13% of the harmonic ones. The strongest bonds set that figure, which says little of a loosely held atom. Over all the modes, most of which carry little heat, the phonons' widths are on average 9.7% of their frequencies, and would be 2.1% without four-phonon scattering. Four-phonon collisions make 31% of the scattering of those that carry the heat.", "Half of the heat is carried by phonons below 47 cm⁻¹, and nine tenths below 152, in a spectrum that reaches 3558 and whose widest gap runs from 1701 to 2747. Half is carried by free paths of over 5.6 nm, in modes that hold 1.6% of the heat capacity. Half is carried by phonons that are faster than 2.0 km/s, and half by those that live longer than 2.9 ps. These medians follow whichever modes still carry the heat, so more scattering can raise them.", "By frequency, in steps of 50 cm⁻¹ from zero, the shares of the heat are 52, 30, 7, 3, 1 and 3%, with 3% above 300. By branch, counted from the lowest at each wavevector, the first 6 carry 22, 19, 13, 9, 10 and 4%, and the other 147 together 25%.", "These are the 8 modes with the largest shares of the heat on this mesh of 75 wavevectors, each with its number of equivalent wavevectors, its frequency, speed and lifetime, and their joint share: branch 1 at q = (1/5, 0, 1/3), ×2, 26 cm⁻¹, 2.6 km/s, 7.6 ps, 3.7%; branch 2 at q = (0, 0, 1/3), ×2, 17 cm⁻¹, 2.4 km/s, 17 ps, 3.6%; branch 2 at q = (1/5, 0, 0), ×2, 31 cm⁻¹, 2.5 km/s, 5.5 ps, 3.3%; branch 2 at q = (0, 1/5, 0), ×2, 27 cm⁻¹, 2.4 km/s, 6.6 ps, 3.1%; branch 1 at q = (1/5, 0, 0), ×2, 29 cm⁻¹, 2.1 km/s, 6.6 ps, 2.8%; branch 7 at q = (0, 0, 1/3), ×2, 75 cm⁻¹, 4.4 km/s, 2.8 ps, 2.4%; branch 1 at q = (0, 1/5, 0), ×2, 26 cm⁻¹, 2.0 km/s, 6.5 ps, 2.3%; branch 3 at q = (1/5, 0, −1/3), ×2, 42 cm⁻¹, 2.3 km/s, 5.2 ps, 2.3%. The modes nearest Γ also stand for the longer waves that the mesh misses, so their shares, and those of the lowest frequencies, depend on the mesh. The four-phonon rates are sampled at random, so the lifetime and share of a mode that is scattered mostly that way can be far off.", "It would be 25% higher without four-phonon scattering, the same with one isotope of each element, and the same by relaxation times. Tunnelling between modes gives 66% of it, or 1.1 W/(m K), which is left out of the shares of the heat above. Our own correction for the longest sound waves, which phono3py's mesh samples poorly, gives 5% of the conductivity. In grains of 100 nm, whose walls scatter every phonon, it is 1.61 W/(m K), or 98% as much. That includes 1.1 W/(m K) of tunnelling, which was calculated again with the walls' scattering added to the modes' widths. Of the heat in those grains, tunnelling aside, half is carried below 51 cm⁻¹ and nine tenths below 174, and the lowest three branches carry 51%. Tunnelling isn't calculated again for the mean values without four-phonon scattering and with one isotope of each element, but is held at 1.1 W/(m K).", "By the fitted force constants, the lowest optical mode at Γ is 41 cm⁻¹, with 47% of its kinetic energy on O (12% on O3 and 10% on O1) and 32% on C; and the lowest mode of the waves that double the cell, at q = (0, 0, 1/2), is 20 cm⁻¹, moving the atoms mostly along b, with 42% of its kinetic energy on O (11% on O2 and 10% on O6), 23% on C, 19% on P and 12% on Ca. Under 40 cm⁻¹ the fit can be off by tens of cm⁻¹, and can hide a weak instability. A mode can be low because its atoms are heavy, so these shares needn't show which atom is held most loosely.", "At 300 K its phonons are strongly damped. Heat then also shifts their frequencies, which is left out, and can change the value by a third or more. The widths and the four-phonon share may be too high, and the conductivity too low, since the crystal has stiff bonds, with phonons up to 3558 cm⁻¹, and where such bonds swing, as in a molecular ion, this method can overstate four-phonon scattering. Hydrogen's zero-point motion is large, and its effect on the force constants is left out. In our test, r²SCAN gave LiH 1.5 times its measured conductivity, and NaH 3 times a pressed pellet's.", "In its harmonic spectrum, by frozen waves, a mode at Γ or on the zone's boundary is too soft, beside the calculation's noise, to be sure of its frequency or that it's real."]}, "run_times": {"this_property": ["Drawing of randomly displaced supercells: 13 s on 4 vCPUs (Intel Xeon).", "r²SCAN+rVV10 single point, 146 runs: from 8 s (153 atoms, 2 k-points) to 39 s (204 atoms, 4 k-points) on 16 vCPUs, summing to 46 min.", "r²SCAN DFPT permittivity and Born charges with their ground state (51 atoms, 18 k-points, further k-points of its own for the field's response): 32 s on 16 vCPUs (Intel Xeon).", "phono3py and FourPhonon, phonon Boltzmann transport with three-phonon scattering and randomly sampled four-phonon processes, after a fit of force constants to given forces (51 atoms, 75 three-phonon q-points): 1.8 h on 16 vCPUs (AMD EPYC).", "Together these used 41 vCPU-hours."]}}